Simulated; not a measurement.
{"formula": "Co2CuGe", "space_group": "I4/mmm", "property": "optical response and colour of a metal", "method": {"name": "r²SCAN", "program": "dft", "known_error": "In our tests on 21 metals, its reflectance near 633 nm missed the measured one by 4 percentage points in the median, but by 19 to 28 in copper, TiN and AuAl₂, and in an earlier test by 38 in VN."}, "notes": ["The spectrum is that of independent particles, without local fields or spin–orbit coupling. The free electrons' damping isn't calculated, but taken as 0.1 eV. The transitions between bands are smeared by 0.1 eV, and their lifetimes, which would smooth peaks and dips, are left out.", "A reflectance is a flat surface's at normal incidence, and the colour is that of its mirror reflection in daylight. They and ε are means over polarisations. The film is free-standing and has that mean ε, and the sunlight is AM1.5G. The sphere is far smaller than the wavelength, and a value for a range is a mean over photon energy.", "r²SCAN puts the filled d bands of Cu too high, so any transitions from them begin too low, in a true metal by some tenths of an eV. These are the figures of the magnetic order that is given, and can change much with that order. The plasma energy and colour can be far off if the moments are false.", "The lowest plasmon is taken as the first energy at which ε₁ rises through zero with an ε₂ under 2, or under 5 if that zero is sharp. The strongest peak of energy loss can lie far higher. Over 8 eV ε₁ often grazes zero, so the plasmon can be many eV wide, and another zero could have counted. Its energy hasn't been tested against measurement.", "The remaining notes are on the crystal's structure and ground state.", "r²SCAN puts the magnetic metals Cr, Fe and Co too low in energy beside many of their compounds, so one that has been made can seem unstable, most of all where that element is among its competing phases.", "r²SCAN can give a metal moments that are too large, or that the real one lacks, and can choose the wrong order."], "structure": {"cell": {"a": 3.92, "c": 5.914}, "sites": [["Co", "4d", 0, 0.5, 0.25], ["Cu", "2a", 0, 0, 0], ["Ge", "2b", 0, 0, 0.5]], "relaxed_in": "r²SCAN", "starting_structure": "a calculated one from the Alexandria database"}, "values": {"unscreened_plasma_energy_of_free_electrons_eV": 3.5, "least_unscreened_plasma_energy_over_polarisations_eV": 3.27, "polarisation_of_plasmon_and_onset": "none, as they are those of the mean ε", "lowest_plasmon_eV": 17.8, "interband_onset_eV": null, "reflectance_percent": {"450 nm": 48, "550 nm": 52, "633 nm": 55, "650 nm": 56}, "permittivity_at_633_nm": {"ε1": -1.9, "ε2": 20}, "interband_ε2": {"0.5 eV": 60, "0.75 eV": 42, "1 eV": 33, "1.25 eV": 35, "1.5 eV": 26, "2 eV": 19, "3 eV": 11, "5 eV": 8.5}, "plasmonic_quality_−ε1/ε2_at_633_nm": 0.1, "colour_CIELAB": {"L*": 77, "a*": 1, "b*": 4, "C*": 4}, "sunlight_absorbed_by_an_opaque_piece_percent": 43, "daylight_through_a_10_nm_film_percent": 26, "width_of_hyperbolic_range_eV": 0.0, "absorption_of_a_small_sphere_in_water_um2_per_um3": {"400 to 700 nm": 17, "700 to 1350 nm": 5.0}, "mean_interband_ε2_from_800_to_2500_nm": 37}, "ground_state": {"method": "r²SCAN", "program": "dft", "energy_above_hull_meV_per_atom": 113, "magnetic_order": "antiferromagnetic"}, "notes_on_the_results": {"notes": ["The free electrons' plasma energy is 3.50 eV (3.6 across c and 3.3 along c). The mean ε₁ first rises through zero at 0.94 eV, but with an ε₂ of 36 that is too damped to count as a plasmon. The lowest zero that is sharp, or has little loss, is the plasmon at 17.80 eV.", "Up to 8 eV, the mean ε₂ of the transitions between bands has a local peak of 10 at 6.7 eV. It is already over 1 at 0.3 eV, the lowest energy that is looked at, so no onset is given. A clear window, in which it stays under 1 just above the plasmon, is looked for only where the plasmon lies under 5 eV.", "At 633 nm, depending on the polarisation, it reflects 52% across c and 60% along c, a contrast of 8 points.", "The absorption of a small sphere of it in water has no strong, clear peak between 0.5 and 5 eV, but rises to 39 μm² per μm³ by 5 eV. The sphere's plasmon needs ε₁ near −3.5 and a small ε₂.", "From 2.31 eV to 3.23 eV, ε₁ is negative for one polarisation and positive for another, and that is the widest of several such stretches. But to count as hyperbolic it has to be larger in size than ε₂ in both, and no such range is 0.05 eV wide. Within that stretch it comes nearest at 2.72 eV, where ε is 3.9 + 13i across c and −5.8 + 12i along c.", "The remaining notes are on the crystal's structure and ground state.", "The crystal's relaxation began in space group Fm-3m with 4 atoms in the primitive cell, and didn't keep that symmetry."]}, "run_times": {"this_property": ["r²SCAN single point with independent-particle optics (8 atoms, 972 k-points, 486-point k-mesh for the optics, 120 bands, k·p interpolation between the k-points, spin-polarised): 2.5 min on 4 vCPUs (AMD EPYC)."]}}